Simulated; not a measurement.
{"formula": "MoNi4Rh", "space_group": "F-43m", "property": "electric field gradients and quadrupole couplings", "method": {"name": "r²SCAN", "program": "our DFT code", "known_error": "In our tests on 74 crystals, none a known magnet or with a U, 83 quadrupole couplings lay typically 10% from the measured ones, but small ones can be far off, and in four salts with nearly degenerate d orbitals Fe's Mössbauer splittings were mostly 1.6 to 3 times too large."}, "notes": ["The gradients are for atoms at rest. Vzz is the tensor's principal value of largest size. A coupling is the size of eQVzz/h, for the isotope's tabulated quadrupole moment Q (Stone, IAEA, INDC(NDS)-0833, 2021).", "The gradient at Ni is less sure than the known error says. In our repeats of gradients over 0.3 × 10²¹ V/m² that passed our other checks, our DFT code's and VASP's sizes differed by over a quarter at 17 of 48 sites of Ni and 12 of 44 of Ir, against 4% of all others.", "The gradients are those of the magnetic state, whose order, uneven filling of the orbitals or slight distortion can give a site a gradient or an asymmetry that the structure's symmetry forbids. Where it makes a site's atoms differ, the largest is given. An NQR line leaves out the hyperfine field of that order, which would split it."], "caution": "The crystal's structure or ground state is in some doubt; see the notes after the results.", "values": {"sites": {"Mo": {"Vzz_1e21_V_per_m2": 0.0}, "Ni": {"Vzz_1e21_V_per_m2": -1.19, "asymmetry": 0.0, "Vzz_axis": "along ⟨111⟩", "isotope": "61Ni", "quadrupole_coupling_size_MHz": 4.64, "highest_NQR_line_MHz": 2.32}, "Rh": {"Vzz_1e21_V_per_m2": 0.0}}}, "structure": {"cell": {"a": 6.546}, "sites": [["Mo", "4a", 0, 0, 0], ["Ni", "16e", 0.6248, 0.6248, 0.6248], ["Rh", "4c", 0.25, 0.25, 0.25]], "relaxed_in": "r²SCAN", "starting_structure": "a calculated one from the Alexandria database"}, "ground_state": {"method": "r²SCAN", "program": "our DFT code", "energy_above_hull_meV_per_atom": 41, "magnetic_order": "ferromagnetic"}, "notes_on_the_results": {"notes": ["Among the atoms of Ni, Vzz lies along 4 different directions.", "By Löwdin's projections, Ni's d orbitals hold 8.79 electrons, and dxy + dx²−y² − (dxz + dyz)/2 − dz² is +0.03, with z along the axis of Vzz. These counts move charge from anions to cations, so they compare only between sites with like neighbours, and to about 0.03 electron. A positive imbalance makes Vzz more positive, but uneven p orbitals, which aren't counted, often outweigh it.", "The remaining notes are on the crystal's structure and ground state.", "DFT often gives a metal weak moments that the real one lacks, so this one's may not be real."]}, "run_times": {"this_property": ["Our DFT code, r²SCAN single point with electric field gradients (6 atoms, 18×18×18 k-mesh, spin-polarised): 30 s on 16 vCPUs (AMD EPYC).", "Our DFT code, r²SCAN single point with electric field gradients (6 atoms, 14×14×14 k-mesh, spin-polarised): 73 s on 4 vCPUs (AMD EPYC).", "Our DFT code, r²SCAN single point (6 atoms, 12×12×12 k-mesh, spin-polarised): 66 s on 4 vCPUs (AMD EPYC).", "Together these used 17 vCPU-minutes."]}}